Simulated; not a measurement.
{"kind": "a ferroelectric domain wall's energy and its barrier to moving", "material": "ZrO₂", "phase": "the polar orthorhombic phase (Pca2₁), with its long axis a, its polar and spacer layers of oxygen stacked along b, and its polar axis c. Its non-polar parent is taken as the cubic fluorite", "condition": "a bulk crystal strained across its polar axis, by +2% in both directions, with c relaxed, as in a film", "wall": "180° wall on (010), with the tetragonal pattern reversed and the polar layers in register, which is locally Pbca", "domains": "B is A under the operation (a,b,−c) about a cation's site of the cubic fluorite. The tetragonal pattern is the oxygen columns' alternating shift along a.", "route": "As the wall moves, the threefold oxygens pass through the cations' plane, into the next tetrahedron along c. A layer that is half switched shears towards the monoclinic phase, and isn't counted as a form of this wall.", "method": "Plane-wave PAW DFT at 0 K, with no applied field and no zero-point energy, in our DFT code, whose builds are named with the runs below. The main method is r²SCAN+rVV10, on whose forces the structures were relaxed. The periodic cell has 132 sites and two walls, and is 57 Å long. Its first two vectors are the single domain's, and its third was free, under that domain's own stress, so that the energies are enthalpies. The two domains were joined at a plane and relaxed, from 1 start. The learned potential PET-MAD then relaxed 15 shaken or shifted copies of one wall, and found no other low form that passed our tests, which bar a sheared one. The step is a climbing elastic band of 9 images, on which one wall moves by 5.16 Å to its next like place, everywhere at once. PET-MAD relaxed 4 starting paths, and DFT 2 of them, with steps that the potential proposed. The barrier counts from the wall's own form, and a band can pass a monoclinic layer that lies lower than its images show. For those starts and steps, a rough term for long-range electric fields was added to the potential. All that was done again in r²SCAN and PBEsol, each from its own relaxed crystal. The values in LDA and HSE06 are single points on the main method's structures, stretched to each one's own lattice, which tend to agree better than separate relaxations would. Our DFT code's energies are on a 4×4×1 k-mesh through Γ, where the relaxations had it shifted, at a cutoff of 540 eV (510 in HSE06). Its search for lower electronic states was on for each of those points, which were closed shells, without spin. A real wall moves far more easily, by small nuclei and with the help of heat.", "numerical_checks": "In a few early wurtzites and PbTiO₃, VASP's wall energies and barriers on the same structures lay within 3% of these. In 19 walls a search three times as wide changed no energy by over 0.1%, and lowered no barrier by over 3.4 mJ/m² (7%). In short cells of 17 wurtzites and PbTiO₃ the RPA's wall energies lay 3 to 14% over r²SCAN's, and its barriers within 9%. In AgI, CuI and CuBr its energies were 25 to 290% higher, and its barriers up to 41%. In nine fluorites its energies lay within 3%, but for the Pbca wall's, which were about 10 mJ/m² (35 to 71%) lower, and its barriers were up to 54% higher. In longer cells GaN's values moved by under 1%, and the energy and barrier of PbTiO₃'s 90° wall by 1.5 and 11%.", "series": ["The 180° wall on (010), with the tetragonal pattern reversed and the polar layers in register, which is locally Pbca, moving so that the threefold oxygens pass through the cations' plane, into the next tetrahedron along c, in bulk ZrO₂ that is strained across its polar axis, changing the biaxial strain"], "lab_check": "No measured wall energy, barrier or binding energy was found for HfO₂ or ZrO₂, so these values are unchecked. Of the first twelve 180° walls calculated in Hf₀.₅Zr₀.₅O₂, the main method's lowest is the one that is locally Pbca, which is the one that has been imaged (PMC8814215). That is a weak test, since earlier calculations agree. A preprint's line scans find more La at two of HfO₂'s walls than in the domains (arXiv:2603.15041), and our mark, set beforehand, was that La paired with a vacancy binds by over 0.05 eV at more than half of the walls. It does so at four of the six that were calculated, one of them by only 0.07 eV, and the other two give no binding, since the vacancy hops. That too is weak, as it tests only a sign, and our rule for telling a hop was settled after those runs.", "wall_energy_mJ_per_m2": {"r²SCAN+rVV10": 25.7, "r²SCAN": 45.1, "PBEsol": 25.0, "LDA": 4.1, "HSE06": 54.1}, "barrier_to_one_step_mJ_per_m2": {"r²SCAN+rVV10": 208.6, "r²SCAN": 222.1, "PBEsol": 205.8, "LDA": 206.9, "HSE06": 253.1}, "agreement": "The methods agree on the sign of the wall's energy, and span 92% of the largest value. The methods agree on the sign of the barrier, and span 19% of the largest value.", "frame": "The wall lies in the xy plane, with the domain A above it and B below, and a step moves it upwards, so that B grows. From the non-polar parent, A's cations are shifted against its anions towards +x, and B's towards −x, and at a 90° wall both towards +z as well. A row is a line of atoms along x.", "in_r²SCAN+rVV10": {"single_domain": {"lattice_Å": {"a": 5.377, "b": 5.162, "c": 5.025}, "tensile_stress_GPa": {"a": 7.7, "b": 8.5, "c": 0.0}, "change_of_polarisation_as_the_wall_passes_by_Berry_phases_µC_per_cm2": 139.9}, "expansion_across_the_wall_pm": -4, "offset_of_A's_cation_lattice_from_B's_along_x_and_y_pm": [-9, 0], "rows_across_the_wall": {"columns": "element, height above the wall (Å), shift along x (Å) from the middle of its four cations in the cubic parent", "rows": ["O -7.7 0.533", "O -7.7 0.535", "O -5.2 -0.002", "O -5.2 0.000", "O -2.6 0.579", "O -2.6 0.593", "O 0.0 0.013", "O 0.0 -0.014", "O 2.6 -0.593", "O 2.6 -0.579", "O 5.2 0.000", "O 5.2 0.001", "O 7.8 -0.534", "O 7.8 -0.531"]}, "bonds_and_charges": {"about": "An ion's neighbours are the counter-ions within 1.27 times the mean of its three shortest bonds.", "in_a_domain": {"O": {"least_and_most_Bader_charge": [-1.35, -1.34]}, "Zr": {"ions_by_number_of_neighbours": {"7": 4}, "shortest_mean_longest_bond_Å": [2.052, 2.181, 2.328], "least_and_most_Bader_charge": [2.69, 2.69]}}, "within_2.9_Å_of_the_wall": {"O": {"least_and_most_Bader_charge": [-1.35, -1.34]}, "Zr": {"ions_by_number_of_neighbours": {"7": 4}, "shortest_mean_longest_bond_Å": [2.055, 2.177, 2.245], "least_and_most_Bader_charge": [2.69, 2.69]}}, "the_same_at_the_top_of_the_step": {"Zr": {"ions_by_number_of_neighbours": {"6": 2, "7": 4}, "shortest_mean_longest_bond_Å": [2.034, 2.169, 2.269], "least_and_most_Bader_charge": [2.68, 2.69]}, "O": {"least_and_most_Bader_charge": [-1.36, -1.33]}}}, "step": {"wall's_area_in_the_cell_Å2": 27.0, "images'_energies_meV": [0, 35, 212, 352, 188, 80, 209, 352, 216, 37, 0], "share_of_the_step's_dipole_by_formal_charges": [0.0, 0.04, 0.15, 0.29, 0.45, 0.5, 0.56, 0.71, 0.85, 0.96, 1.0], "furthest_move": "O, by 1.25 Å", "order": "The cell's 2 moving rows go partly out of step.", "field_that_would_tilt_every_image_below_the_start_to_first_order_MV_per_cm": 12.0}}, "in_r²SCAN": {"lattice_Å": {"a": 5.392, "b": 5.173, "c": 5.043}, "tensile_stress_GPa": {"a": 7.0, "b": 8.2, "c": 0.0}, "change_of_polarisation_as_the_wall_passes_by_Berry_phases_µC_per_cm2": 145.1}, "in_PBEsol": {"lattice_Å": {"a": 5.362, "b": 5.151, "c": 5.01}, "tensile_stress_GPa": {"a": 7.5, "b": 8.2, "c": 0.0}, "change_of_polarisation_as_the_wall_passes_by_Berry_phases_µC_per_cm2": 139.0}, "band_edges": {"about": "On the k-mesh, with the potentials lined up in the middles of the domains.", "r²SCAN+rVV10": {"gap_of_a_single_domain_eV": 4.402, "gap_of_the_cell_with_walls_eV": 4.242, "shifts_of_its_valence_and_conduction_edges_eV": [-0.01, -0.17]}, "HSE06": {"gap_of_a_single_domain_eV": 5.529, "gap_of_the_cell_with_walls_eV": 5.364, "shifts_of_its_valence_and_conduction_edges_eV": [-0.01, -0.17]}}, "structure_in_r²SCAN+rVV10": {"about": "The atoms within 5.5 Å of the plane where the domains were joined, in Å.", "cell": [[5.025, 0.0, 0.0], [0.0, 5.377, 0.0], [-0.001, 0.001, 56.695]], "atoms": ["O 1.304 1.481 -4.975", "O 3.816 1.208 -4.975", "O 1.306 4.172 -5.318", "O 3.818 3.894 -5.318", "Zr 0.052 2.857 -3.936", "Zr 2.565 -0.169 -3.936", "O -0.646 1.986 -2.199", "O 1.866 0.703 -2.199", "O -0.632 4.676 -2.938", "O 1.881 3.389 -2.938", "Zr 0.010 0.179 -1.194", "Zr 2.523 2.510 -1.194", "O 1.273 1.402 0.201", "O 3.785 1.286 0.201", "O 1.245 3.975 -0.205", "O 3.757 4.090 -0.205", "Zr -0.004 2.867 1.190", "Zr 2.509 -0.179 1.190", "O 0.638 1.987 2.933", "O 3.151 0.700 2.934", "O 0.652 4.674 2.195", "O 3.164 3.390 2.195", "Zr -0.046 0.168 3.932", "Zr 2.466 2.519 3.932", "O 1.213 1.205 5.314", "O 3.725 1.483 5.314", "O 1.214 3.895 4.971", "O 3.727 4.169 4.971"]}, "run_times": ["r²SCAN+rVV10 relaxation of the unit cell in our DFT code, with starts or steps proposed by the learned potential PET-MAD, and its Berry phases, 2 runs (12 atoms): 42 to 110 s each on 8 vCPUs (AMD EPYC).", "r²SCAN+rVV10 relaxations and elastic bands of a clean wall in our DFT code, with starts or steps proposed by the learned potential PET-MAD and a rough term for long-range fields (132 atoms): 4,498 s on 16 vCPUs (AMD EPYC).", "r²SCAN+rVV10 single points in our DFT code, with a search for lower electronic states (132 atoms): 543 s on 16 vCPUs (AMD EPYC).", "LDA relaxation of the unit cell in our DFT code, with starts or steps proposed by the learned potential PET-MAD, and its Berry phases, 2 runs (12 atoms): 42 to 56 s each on 8 vCPUs (AMD EPYC).", "LDA single points in our DFT code, with a search for lower electronic states (132 atoms): 125 s on 16 vCPUs (AMD EPYC).", "HSE06 relaxation of the unit cell in our DFT code, with starts or steps proposed by the learned potential PET-MAD, 2 runs (12 atoms): 51 to 61 s each on 8 vCPUs (AMD EPYC).", "HSE06 single points in our DFT code, with a search for lower electronic states (132 atoms): 103 s on one H200.", "r²SCAN relaxation of the unit cell in our DFT code, with starts or steps proposed by the learned potential PET-MAD, and its Berry phases, 2 runs (12 atoms): 49 to 111 s each on 8 vCPUs (AMD EPYC).", "r²SCAN relaxations and elastic bands of a clean wall in our DFT code, with starts or steps proposed by the learned potential PET-MAD and a rough term for long-range fields (132 atoms): 4,808 s on 16 vCPUs (AMD EPYC).", "r²SCAN single points in our DFT code, with a search for lower electronic states (132 atoms): 636 s on 16 vCPUs (AMD EPYC).", "PBEsol relaxation of the unit cell in our DFT code, with starts or steps proposed by the learned potential PET-MAD, and its Berry phases, 2 runs (12 atoms): 51 to 57 s each on 8 vCPUs (AMD EPYC).", "PBEsol relaxations and elastic bands of a clean wall in our DFT code, with starts or steps proposed by the learned potential PET-MAD and a rough term for long-range fields (132 atoms): 3,581 s on 16 vCPUs (AMD EPYC).", "PBEsol single points in our DFT code, with a search for lower electronic states (132 atoms): 194 s on 16 vCPUs (AMD EPYC)."]}